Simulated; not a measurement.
{"formula": "Pr2O3", "space_group": "P-3m1", "property": "a lanthanide's 4f levels, the gap with them, and whether a valence holds", "method": {"name": "r²SCAN+U on the 4f shell, starting from the crystal as relaxed in r²SCAN", "program": "our DFT code", "settings": {"U": 5, "valence": 3}, "run_in": "r²SCAN+U, with Pr³⁺ and U = 5 eV", "in_general": "The crystal is recalculated, unmoved, with U on the 4f electrons, their spins usually parallel, without spin–orbit coupling or multiplets. Gaps are mostly too narrow: at U = 5 eV, EuO gets 0.3 eV in its measured cell, against 0.9 measured (Steeneken, arXiv:1203.6771), and less if relaxed without U. Trivalent ions' 4f levels lie 1.5 to 2.5 eV too low against anions' states, which widens Ce³⁺'s gaps. Our DFT code or VASP gives the states and their weights on the 4f shell, and our own scripts steer the shell to its valence and read the levels from those weights.", "caveats": ["Against an anion's states this method often puts a trivalent ion's 4f levels 1.5 to 2.5 eV too low, as measured gaps show. So the filled one may really lie above them.", "The U of 5 eV was chosen here among published values, partly by the measured gaps of the lanthanides' sesquioxides, which may have included this crystal.", "A structure of 1926 has it in P321. This is the accepted one, in P-3m1.", "Our PAW files hold the 4f electrons of Pr in the core, as those of a trivalent ion, so its 4f moments and levels are left out unless a method treats that shell by name."]}, "notes": ["Which orbitals are filled was chosen by a search in PBEsol+U, which doesn't prove that no filling is lower."], "structure": {"cell": {"a": 3.895, "c": 6.087}, "sites": [["Pr", "2d", "1/3", "2/3", 0.2475], ["O", "1a", 0, 0, 0], ["O", "2d", "1/3", "2/3", 0.6453]], "relaxed_in": "r²SCAN", "starting_structure": "a calculated one from the Materials Project"}, "values": {"band_gap_with_the_4f_electrons_by_r²SCAN+U_in_eV": 3.44, "position_of_the_highest_filled_4f_level_by_r²SCAN+U_in_eV": -1.7, "position_of_the_lowest_empty_4f_level_by_r²SCAN+U_in_eV": 4.2, "whether_the_4f_shell_keeps_its_valence_in_r²SCAN+U": true}, "notes_on_the_results": {"notes": ["4f levels: our DFT code calculated the crystal again in r²SCAN+U, with U − J = 5 eV on Pr's 4f electrons, which are in the valence, without spin–orbit coupling and without moving an atom. It started Pr as Pr³⁺, 4f², with all 4f spins parallel.", "The shell keeps that count. Its empty orbitals take 0.18 electrons more, by mixing with the neighbours' states.", "The highest filled 4f level is centred 1.7 eV below the top of the filled states that are less than half 4f, and the lowest empty one 4.2 eV above that top. Against an anion's states this method often puts a trivalent ion's 4f levels 1.5 to 2.5 eV too low, as measured gaps show. So the filled one may really lie above them.", "Band gap with the 4f electrons: 3.44 eV, from states that are 23% 4f to states that are 24% 4f.", "The spin moment on Pr is 1.90 μB, and the net spin moment 4.00 μB per formula unit. By Hund's rules the free ion has an orbital moment too, which is left out here, and which opposes the spin, for J = 4 and gJ = 3.20 μB."]}, "run_times": {"this_calculation": ["Our DFT code, r²SCAN+U ground state and band edges, after a search of 4f occupations in PBEsol+U (5 atoms, 100 k-points, spin-polarised): 23 s on 16 vCPUs (AMD EPYC)."]}}